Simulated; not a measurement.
{"formula": "PaIBr", "space_group": "C2/m", "property": "relaxed structure and formation energy", "method": {"name": "r²SCAN+rVV10", "program": "dft", "known_error": "On compounds of Pa to Cm in our tests, with or without rVV10, it missed over 50 measured formation enthalpies by 0.07 to 0.08 eV per atom and 147 volumes by 2.2% on average. Its competing phases and elements may have used any of our builds. Put on one zero, their energies agreed within 0.13 meV per atom in nine of ten, but about one magnetic run in fifty ended in another state."}, "notes": ["The values with spin–orbit coupling rest on a further run, with no atom moved and the spins started along c. All the others leave it out. With Pa to Cm we haven't tested the coupling's effect on the formation energy against measurement, and it can differ much between functionals and between programs.", "The hull is built from a list of measured and predicted phases of these elements, in the same method. Most of those were relaxed by a learned potential and then loosely by DFT, which in a few left the potential's cell as it was.", "In our tests the cohesive energies of Th to Cm missed by up to 1 eV per atom.", "Our list of phases has no other structure of this formula, so none was compared.", "Few compounds of Pa have been made, so a missing competing phase is likelier than usual.", "A partly filled 5f shell has several states in r²SCAN, and a calculation can end in one that is up to 0.1 eV per atom above the lowest, with another gap and another ranking of the magnetic orders.", "The moments on protactinium are the spins alone, without the orbital moment, which opposes the spin and is usually as large or larger. The real moments on protactinium, and their order, may be quite different, or they may vanish.", "Protactinium has no stable isotope, so this crystal is radioactive.", "Its gap is called direct or indirect in the zone of the magnetic cell, which is twice as large as the crystal's primitive cell and folds its bands. r²SCAN puts the filled 5f levels of protactinium too high and the empty ones too low, so the real gap may be much wider than r²SCAN's, as it was by 1.5 to 2 eV in our tests of three dioxides.", "r²SCAN+rVV10 can choose the wrong magnetic order, or give one to a crystal that really has none."], "values": {"formation_energy_eV_per_atom": -1.158, "energy_above_hull_meV_per_atom": 66, "cohesive_energy_eV_per_atom": 4.42, "band_gap_eV": 0.27, "gap_is_direct": false, "least_direct_gap_eV": 0.33, "density_g_per_cm3": 7.79, "volume_Å3_per_atom": 31.12, "magnetic_order": "antiferromagnetic", "kind_of_order_is_decided_in_this_method": true, "net_moment_μB_per_formula_unit": 0.0, "formation_energy_with_spin_orbit_eV_per_atom": -1.148, "band_gap_with_spin_orbit_eV": 0.24, "dimensions_of_bonding": 2, "is_polar": false, "nearest_neighbours_Å": {"Pa–Br": 2.95, "Pa–I": 3.15}, "neighbours": {"Pa": "3 Br (1 at 2.95 and 2 at 2.97 Å), 3 I (2 at 3.15 and 1 at 3.17 Å) and 6 Pa (2 at 3.61, 2 at 3.73 and 2 at 3.85 Å)", "I": "3 Pa (2 at 3.15 and 1 at 3.17 Å)", "Br": "3 Pa (1 at 2.95 and 2 at 2.97 Å)"}, "lowest_mixture_of_other_formulas": [{"formula": "PaBr3", "space_group": "Cmcm", "share_of_atoms": 0.444, "formation_energy_eV_per_atom": -1.637, "structure_is_by_analogy": true}, {"formula": "PaI3", "space_group": "Cmcm", "share_of_atoms": 0.444, "formation_energy_eV_per_atom": -1.118, "structure_is_by_analogy": true}, {"formula": "Pa", "share_of_atoms": 0.111}], "energy_above_that_mixture_meV_per_atom": 66}, "structure": {"cell": {"a": 16.551, "b": 3.732, "c": 6.456, "beta": 110.54}, "sites": [["Pa", "4i", 0.25, 0, 0.2396], ["I", "4i", 0.3958, 0, 0.7147], ["Br", "4i", 0.1158, 0, 0.7949]], "relaxed_in": "r²SCAN+rVV10", "before_relaxation": {"source": "a calculated one from the Alexandria database", "space_group": "P-1", "cell": {"a": 3.673, "b": 6.327, "c": 9.317, "alpha": 109.08, "beta": 97.37, "gamma": 90.01}, "sites": [["Pa", "2i", 0.2502, 0.2472, 0.0006], ["I", "2i", 0.1644, 0.457, 0.7368], ["Br", "2i", 0.3275, 0.0301, 0.2377]]}}, "notes_on_the_results": {"notes": ["DFT reaches this structure both by itself and after a learned potential has taken the relaxation's first steps. No distortion of lower symmetry was looked for, except any that an order of spins or orbitals brings, so the crystal may be unstable against one.", "The crystal's relaxation began in space group P-1 with 6 atoms in the primitive cell, and ended within 0.03 Å of the higher symmetry of space group C2/m.", "Through its 3 I and 3 Br, Pa shares edges with 6 Pa.", "The strongest bonds, judged by their lengths, form layers, and the shortest contact between those is I–Br at 3.96 Å.", "The formation energy is relative to tetragonal Pa, solid I₂ and solid Br₂.", "Spin–orbit coupling changes the gap by at most a third, and on average narrows the direct gaps by under a third of the least one, so the bands are taken not to be inverted by it."]}, "run_times": {"relaxation_and_ground_state": ["The learned potential PET-MAD, first guess at the structure, which DFT may not use (6 atoms): 9 s on 4 vCPUs (AMD EPYC).", "r²SCAN+rVV10 single point, 3 runs (6 atoms): from 15 s (168 k-points, light settings) to 31 s (54 k-points, spin-polarised) on 4 vCPUs (Intel Xeon), summing to 75 s.", "r²SCAN+rVV10 single point, 21 runs (spin-polarised, light settings): from 9 s (6 atoms, 168 k-points) to 38 s (6 atoms, 160 k-points) on 16 vCPUs (Intel Xeon), summing to 6.8 min.", "r²SCAN+rVV10 relaxation, 21 runs: from 10 s (6 atoms, 200 k-points, 2 steps) to 1.9 min (6 atoms, 528 k-points, spin-polarised, 8 steps) on 16 vCPUs, summing to 14 min.", "r²SCAN+rVV10 single point with band energies, 4 runs (12 atoms, spin-polarised): from 19 s (120 k-points, bands at 30 k-points) to 43 s (120 k-points, bands at 199 k-points) on 16 vCPUs, summing to 1.9 min.", "r²SCAN+rVV10+SOC single point with band energies, 2 runs (12 atoms, 36 k-points): 68 s (bands at 15 k-points) and 68 s (with a search for the band edges over many further k-points) on 16 vCPUs (Intel Xeon).", "Together these used 6.6 vCPU-hours."]}}